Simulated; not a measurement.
{"series": "on β-Si₃N₄(0001) with 6.0 NH₂ and 6.0 NH per nm²: first M(NEtMe)₄ binds at N–H and loses NEtMe as HNEtMe; and in this step NH₃ replaces the grafted group's NEtMe with NH₂, releasing HNEtMe", "what_changes": "the central atom M", "about": "These values are gathered from the members' own records, and the series may have further members that aren't given here. A pair of members is compared in the methods that have both. The methods disagree on it if two put it in opposite orders, each by more than any stated margin, and it's otherwise too close to tell if one is within that margin. Signs are counted likewise. A percentage is null where the mean size is within the margin. Agreement between methods doesn't show that they're right.", "quantities": [{"quantity": "the barrier from the lowest earlier minimum on the surface to the saddle, in eV", "methods_and_checks": [{"for": ["Hf"], "about": "Plane-wave PAW DFT on slabs in the DFT code, with no zero-point terms. A learned potential proposed the structures, r²SCAN+rVV10 converged them, and any other method is a single point on those. This sort of step missed our check against measurements. Against 4 measured apparent activation energies, of silanes with silica's OH and of water with Al–CH₃, with zero-point terms added, r²SCAN+rVV10 was off by 0.27 eV on average (31% of their mean size), and too low in 2. On the same structures the error was 0.26 eV (30%) in HSE06-D3(BJ), 0.28 eV (33%) in rev-vdW-DF2, 0.48 eV (56%) in RPBE. Of 5 differences over 0.3 eV between those cases, r²SCAN+rVV10 had the right sign in 3, and was off by 0.45 eV (55%) on average. One reference was measured in supercritical CO₂, and one is our slope through two measured rates. No barrier of a metal precursor, or on a nitride, was checked. As a rough test of energies, one molecule's ligand exchanges in r²SCAN+rVV10 released this share of a whole cycle's measured heat, which includes the film's condensation: 72% for Al₂O₃. RPBE has no dispersion term, so can put a state that dispersion binds, as it does a large adsorbed molecule, far too high. The methods' agreement is therefore also counted without it."}, {"for": ["Zr"], "about": "Plane-wave PAW DFT on slabs in the DFT code, with no zero-point terms. A learned potential proposed the structures, r²SCAN+rVV10 converged them, and any other method is a single point on those. This sort of step missed our check against measurements. Against 4 measured apparent activation energies, of silanes with silica's OH and of water with Al–CH₃, with zero-point terms added, r²SCAN+rVV10 was off by 0.27 eV on average (31% of their mean size), and too low in 2. On the same structures the error was 0.26 eV (30%) in HSE06-D3(BJ), 0.28 eV (33%) in rev-vdW-DF2, 0.48 eV (56%) in RPBE. Of 5 differences over 0.3 eV between those cases, r²SCAN+rVV10 had the right sign in 3, and was off by 0.45 eV (55%) on average. One reference was measured in supercritical CO₂, and one is our slope through two measured rates. No barrier of a metal precursor, or on a nitride, was checked. As a rough test of energies, one molecule's ligand exchanges in r²SCAN+rVV10 released this share of a whole cycle's measured heat, which includes the film's condensation: 72% for Al₂O₃. RPBE has no dispersion term, so can put a state that dispersion binds, as it does a large adsorbed molecule, far too high. The methods' agreement is therefore also counted without it. A value “on a cluster” is a hybrid's on the slab, corrected to the named method on a cluster that is cut from it, and so isn't independent of that hybrid's."}], "members": [{"member": "Hf", "r²SCAN+rVV10": 0.97, "HSE06-D3(BJ)": 1.02, "rev-vdW-DF2": 0.95, "RPBE": 1.17, "ωB97M-V": 1.03}, {"member": "Zr", "r²SCAN+rVV10": 0.93, "CCSD(T) on a cluster": 1.05, "HSE06-D3(BJ)": 0.93, "rev-vdW-DF2": 0.88, "RPBE": 0.83, "ωB97M-V": 1.05}], "agreement": {"margin": 0.03, "all methods but RPBE and CCSD(T) on a cluster": {"on_each_member's_sign": {"agree": 2, "disagree": 0}, "on_each_pair's_order": {"agree": 0, "disagree": 0, "too_close_to_tell": 1}}, "all methods": {"on_each_member's_sign": {"agree": 2, "disagree": 0}, "on_each_pair's_order": {"agree": 0, "disagree": 0, "too_close_to_tell": 1}}, "HSE06-D3(BJ) against r²SCAN+rVV10": {"on_each_member's_sign": {"agree": 2, "disagree": 0}, "on_each_pair's_order": {"agree": 1, "disagree": 0}, "mean_difference": 0.025, "mean_absolute_difference_as_percent_of_the_mean_size": 2.6, "mean_absolute_difference_in_changes_between_members_as_percent_of_their_mean_size": 125.0}, "rev-vdW-DF2 against r²SCAN+rVV10": {"on_each_member's_sign": {"agree": 2, "disagree": 0}, "on_each_pair's_order": {"agree": 1, "disagree": 0}, "mean_difference": -0.035, "mean_absolute_difference_as_percent_of_the_mean_size": 3.7, "mean_absolute_difference_in_changes_between_members_as_percent_of_their_mean_size": 75.0}, "ωB97M-V against r²SCAN+rVV10": {"on_each_member's_sign": {"agree": 2, "disagree": 0}, "on_each_pair's_order": {"agree": 0, "disagree": 0, "too_close_to_tell": 1}, "mean_difference": 0.09, "mean_absolute_difference_as_percent_of_the_mean_size": 9.5, "mean_absolute_difference_in_changes_between_members_as_percent_of_their_mean_size": 150.0}, "RPBE against r²SCAN+rVV10": {"on_each_member's_sign": {"agree": 2, "disagree": 0}, "on_each_pair's_order": {"agree": 1, "disagree": 0}, "mean_difference": 0.05, "mean_absolute_difference_as_percent_of_the_mean_size": 15.8, "mean_absolute_difference_in_changes_between_members_as_percent_of_their_mean_size": 750.0}}}, {"quantity": "the largest rise on the whole way from the reactants to the products, any desorption included, in eV", "methods_and_checks": [{"for": ["Hf"], "about": "Plane-wave PAW DFT on slabs in the DFT code, with no zero-point terms. A learned potential proposed the structures, r²SCAN+rVV10 converged them, and any other method is a single point on those. This sort of step missed our check against measurements. Against 4 measured apparent activation energies, of silanes with silica's OH and of water with Al–CH₃, with zero-point terms added, r²SCAN+rVV10 was off by 0.27 eV on average (31% of their mean size), and too low in 2. On the same structures the error was 0.26 eV (30%) in HSE06-D3(BJ), 0.28 eV (33%) in rev-vdW-DF2, 0.48 eV (56%) in RPBE. Of 5 differences over 0.3 eV between those cases, r²SCAN+rVV10 had the right sign in 3, and was off by 0.45 eV (55%) on average. One reference was measured in supercritical CO₂, and one is our slope through two measured rates. No barrier of a metal precursor, or on a nitride, was checked. As a rough test of energies, one molecule's ligand exchanges in r²SCAN+rVV10 released this share of a whole cycle's measured heat, which includes the film's condensation: 72% for Al₂O₃. RPBE has no dispersion term, so can put a state that dispersion binds, as it does a large adsorbed molecule, far too high. The methods' agreement is therefore also counted without it."}, {"for": ["Zr"], "about": "Plane-wave PAW DFT on slabs in the DFT code, with no zero-point terms. A learned potential proposed the structures, r²SCAN+rVV10 converged them, and any other method is a single point on those. This sort of step missed our check against measurements. Against 4 measured apparent activation energies, of silanes with silica's OH and of water with Al–CH₃, with zero-point terms added, r²SCAN+rVV10 was off by 0.27 eV on average (31% of their mean size), and too low in 2. On the same structures the error was 0.26 eV (30%) in HSE06-D3(BJ), 0.28 eV (33%) in rev-vdW-DF2, 0.48 eV (56%) in RPBE. Of 5 differences over 0.3 eV between those cases, r²SCAN+rVV10 had the right sign in 3, and was off by 0.45 eV (55%) on average. One reference was measured in supercritical CO₂, and one is our slope through two measured rates. No barrier of a metal precursor, or on a nitride, was checked. As a rough test of energies, one molecule's ligand exchanges in r²SCAN+rVV10 released this share of a whole cycle's measured heat, which includes the film's condensation: 72% for Al₂O₃. RPBE has no dispersion term, so can put a state that dispersion binds, as it does a large adsorbed molecule, far too high. The methods' agreement is therefore also counted without it. A value “on a cluster” is a hybrid's on the slab, corrected to the named method on a cluster that is cut from it, and so isn't independent of that hybrid's."}], "members": [{"member": "Hf", "r²SCAN+rVV10": 0.97, "HSE06-D3(BJ)": 1.02, "rev-vdW-DF2": 0.95, "RPBE": 1.17, "ωB97M-V": 1.03}, {"member": "Zr", "r²SCAN+rVV10": 0.93, "CCSD(T) on a cluster": 1.05, "HSE06-D3(BJ)": 0.93, "rev-vdW-DF2": 0.88, "RPBE": 0.83, "ωB97M-V": 1.05}], "agreement": {"margin": 0.03, "all methods but RPBE and CCSD(T) on a cluster": {"on_each_member's_sign": {"agree": 2, "disagree": 0}, "on_each_pair's_order": {"agree": 0, "disagree": 0, "too_close_to_tell": 1}}, "all methods": {"on_each_member's_sign": {"agree": 2, "disagree": 0}, "on_each_pair's_order": {"agree": 0, "disagree": 0, "too_close_to_tell": 1}}, "HSE06-D3(BJ) against r²SCAN+rVV10": {"on_each_member's_sign": {"agree": 2, "disagree": 0}, "on_each_pair's_order": {"agree": 1, "disagree": 0}, "mean_difference": 0.025, "mean_absolute_difference_as_percent_of_the_mean_size": 2.6, "mean_absolute_difference_in_changes_between_members_as_percent_of_their_mean_size": 125.0}, "rev-vdW-DF2 against r²SCAN+rVV10": {"on_each_member's_sign": {"agree": 2, "disagree": 0}, "on_each_pair's_order": {"agree": 1, "disagree": 0}, "mean_difference": -0.035, "mean_absolute_difference_as_percent_of_the_mean_size": 3.7, "mean_absolute_difference_in_changes_between_members_as_percent_of_their_mean_size": 75.0}, "ωB97M-V against r²SCAN+rVV10": {"on_each_member's_sign": {"agree": 2, "disagree": 0}, "on_each_pair's_order": {"agree": 0, "disagree": 0, "too_close_to_tell": 1}, "mean_difference": 0.09, "mean_absolute_difference_as_percent_of_the_mean_size": 9.5, "mean_absolute_difference_in_changes_between_members_as_percent_of_their_mean_size": 150.0}, "RPBE against r²SCAN+rVV10": {"on_each_member's_sign": {"agree": 2, "disagree": 0}, "on_each_pair's_order": {"agree": 1, "disagree": 0}, "mean_difference": 0.05, "mean_absolute_difference_as_percent_of_the_mean_size": 15.8, "mean_absolute_difference_in_changes_between_members_as_percent_of_their_mean_size": 750.0}}}, {"quantity": "the saddle's energy from the gas, in eV"}, {"quantity": "the adsorption energy, in eV", "methods_and_checks": [{"for": ["Hf"], "about": "Plane-wave PAW DFT on slabs in the DFT code, with no zero-point terms. A learned potential proposed the structures, r²SCAN+rVV10 converged them, and any other method is a single point on those. This sort of step missed our check against measurements. Against 4 measured apparent activation energies, of silanes with silica's OH and of water with Al–CH₃, with zero-point terms added, r²SCAN+rVV10 was off by 0.27 eV on average (31% of their mean size), and too low in 2. On the same structures the error was 0.26 eV (30%) in HSE06-D3(BJ), 0.28 eV (33%) in rev-vdW-DF2, 0.48 eV (56%) in RPBE. Of 5 differences over 0.3 eV between those cases, r²SCAN+rVV10 had the right sign in 3, and was off by 0.45 eV (55%) on average. One reference was measured in supercritical CO₂, and one is our slope through two measured rates. No barrier of a metal precursor, or on a nitride, was checked. As a rough test of energies, one molecule's ligand exchanges in r²SCAN+rVV10 released this share of a whole cycle's measured heat, which includes the film's condensation: 72% for Al₂O₃. RPBE has no dispersion term, so can put a state that dispersion binds, as it does a large adsorbed molecule, far too high. The methods' agreement is therefore also counted without it."}, {"for": ["Zr"], "about": "Plane-wave PAW DFT on slabs in the DFT code, with no zero-point terms. A learned potential proposed the structures, r²SCAN+rVV10 converged them, and any other method is a single point on those. This sort of step missed our check against measurements. Against 4 measured apparent activation energies, of silanes with silica's OH and of water with Al–CH₃, with zero-point terms added, r²SCAN+rVV10 was off by 0.27 eV on average (31% of their mean size), and too low in 2. On the same structures the error was 0.26 eV (30%) in HSE06-D3(BJ), 0.28 eV (33%) in rev-vdW-DF2, 0.48 eV (56%) in RPBE. Of 5 differences over 0.3 eV between those cases, r²SCAN+rVV10 had the right sign in 3, and was off by 0.45 eV (55%) on average. One reference was measured in supercritical CO₂, and one is our slope through two measured rates. No barrier of a metal precursor, or on a nitride, was checked. As a rough test of energies, one molecule's ligand exchanges in r²SCAN+rVV10 released this share of a whole cycle's measured heat, which includes the film's condensation: 72% for Al₂O₃. RPBE has no dispersion term, so can put a state that dispersion binds, as it does a large adsorbed molecule, far too high. The methods' agreement is therefore also counted without it. A value “on a cluster” is a hybrid's on the slab, corrected to the named method on a cluster that is cut from it, and so isn't independent of that hybrid's."}], "members": [{"member": "Hf", "note": "In its adsorbed state a bond of the surface's own has already changed.", "r²SCAN+rVV10": -0.7, "HSE06-D3(BJ)": -0.71, "rev-vdW-DF2": -0.64, "RPBE": -0.41, "ωB97M-V": -0.62}, {"member": "Zr", "note": "In its adsorbed state a bond of the surface's own has already changed.", "r²SCAN+rVV10": -0.69, "CCSD(T) on a cluster": -0.61, "HSE06-D3(BJ)": -0.69, "rev-vdW-DF2": -0.63, "RPBE": -0.34, "ωB97M-V": -0.62}], "agreement": {"margin": 0.03, "all methods but RPBE and CCSD(T) on a cluster": {"on_each_member's_sign": {"agree": 2, "disagree": 0}, "on_each_pair's_order": {"agree": 0, "disagree": 0, "too_close_to_tell": 1}}, "all methods": {"on_each_member's_sign": {"agree": 2, "disagree": 0}, "on_each_pair's_order": {"agree": 0, "disagree": 0, "too_close_to_tell": 1}}, "HSE06-D3(BJ) against r²SCAN+rVV10": {"on_each_member's_sign": {"agree": 2, "disagree": 0}, "on_each_pair's_order": {"agree": 0, "disagree": 0, "too_close_to_tell": 1}, "mean_difference": -0.005, "mean_absolute_difference_as_percent_of_the_mean_size": 0.7, "mean_absolute_difference_in_changes_between_members_as_percent_of_their_mean_size": null}, "rev-vdW-DF2 against r²SCAN+rVV10": {"on_each_member's_sign": {"agree": 2, "disagree": 0}, "on_each_pair's_order": {"agree": 0, "disagree": 0, "too_close_to_tell": 1}, "mean_difference": 0.06, "mean_absolute_difference_as_percent_of_the_mean_size": 8.6, "mean_absolute_difference_in_changes_between_members_as_percent_of_their_mean_size": null}, "ωB97M-V against r²SCAN+rVV10": {"on_each_member's_sign": {"agree": 2, "disagree": 0}, "on_each_pair's_order": {"agree": 0, "disagree": 0, "too_close_to_tell": 1}, "mean_difference": 0.075, "mean_absolute_difference_as_percent_of_the_mean_size": 10.8, "mean_absolute_difference_in_changes_between_members_as_percent_of_their_mean_size": null}, "RPBE against r²SCAN+rVV10": {"on_each_member's_sign": {"agree": 2, "disagree": 0}, "on_each_pair's_order": {"agree": 0, "disagree": 0, "too_close_to_tell": 1}, "mean_difference": 0.32, "mean_absolute_difference_as_percent_of_the_mean_size": 46.0, "mean_absolute_difference_in_changes_between_members_as_percent_of_their_mean_size": null}}}, {"quantity": "the reaction energy, in eV"}]}